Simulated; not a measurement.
{"formula": "Hf3TiV8", "space_group": "Cm", "property": "relaxed structure and formation energy", "method": {"name": "r²SCAN", "program": "dft", "known_error": "On magnetic metals in our tests, it missed measured formation enthalpies by 0.08 eV per atom and volumes by 2% on average. Its competing phases and elements may have used any of our builds. Put on one zero, their energies agreed within 0.13 meV per atom in nine of ten, but about one magnetic run in fifty ended in another state."}, "notes": ["A learned potential took the relaxation's first steps, and DFT finished it. No distortion of lower symmetry was looked for, except any that an order of spins or orbitals brings, so the crystal may be unstable against one.", "The values with spin–orbit coupling rest on a further run, with no atom moved and the spins started along c. All the others leave it out.", "The hull is built from a list of measured and predicted phases of these elements, in the same method. Most of those were relaxed by a learned potential and then loosely by DFT, which in a few left the potential's cell as it was.", "In our tests the cohesive energies of 22 transition metals missed by 0.4 eV per atom on average, and a compound carries its elements' errors in proportion.", "The states at the Fermi level are averaged over about 0.1 eV.", "A label such as Hf1 counts that element's sites, in the structure's order.", "The formation energy is relative to hcp Hf, ω-Ti (lower in r²SCAN than its usual form) and bcc V.", "r²SCAN can give a metal moments that are too large, or that the real one lacks, and can choose the wrong order."], "caution": "Some of these results are doubtful; see the notes after them.", "values": {"formation_energy_eV_per_atom": 0.051, "energy_above_hull_meV_per_atom": 56, "cohesive_energy_eV_per_atom": 5.04, "band_gap_eV": 0.0, "states_at_fermi_level_per_eV_per_atom": 1.43, "unenhanced_sommerfeld_coefficient_mJ_per_K2_per_mol_of_atoms": 3.38, "density_g_per_cm3": 8.43, "volume_Å3_per_atom": 16.27, "magnetic_order": "ferrimagnetic", "kind_of_order_is_decided_in_this_method": false, "net_moment_μB_per_formula_unit": 4.07, "formation_energy_with_spin_orbit_eV_per_atom": 0.047, "band_gap_with_spin_orbit_eV": 0.0, "states_at_fermi_level_with_spin_orbit_per_eV_per_atom": 1.45, "dimensions_of_bonding": 3, "is_polar": true, "nearest_neighbours_Å": {"V–V": 2.42, "Ti–V": 2.82, "Hf–V": 2.93}, "neighbours": {"Hf1": "12 V at 2.94 to 3.13 Å, 3 Ti (2 at 3.15 and 1 at 3.19 Å) and 1 Hf at 3.16 Å", "Hf2": "12 V at 2.93 to 3.12 Å and 4 Hf (2 at 3.16 and 2 at 3.21 Å)", "Hf3": "12 V at 2.99 to 3.18 Å, 1 Ti at 3.10 Å and 3 Hf (1 at 3.16 and 2 at 3.21 Å)", "Ti": "12 V at 2.82 to 3.15 Å and 4 Hf (1 at 3.10, 2 at 3.15 and 1 at 3.19 Å)", "V1": "6 V at 2.54 to 2.75 Å, 4 Hf (1 at 2.93, 1 at 2.97 and 2 at 2.99 Å) and 2 Ti at 3.09 Å [icosahedron]", "V2": "6 V at 2.42 to 2.75 Å, 3 Ti (1 at 2.85 and 2 at 3.13 Å) and 3 Hf (2 at 3.00 and 1 at 3.13 Å) [icosahedron]", "V3": "6 V (1 at 2.42, 2 at 2.57 and 3 at 2.61 Å), 1 Ti at 2.89 Å and 5 Hf (2 at 3.01, 2 at 3.10 and 1 at 3.18 Å) [icosahedron]", "V4": "6 V (1 at 2.54, 3 at 2.61 and 2 at 2.63 Å) and 6 Hf at 3.01 to 3.07 Å [icosahedron]", "V5": "6 V at 2.43 to 2.76 Å, 2 Ti at 2.82 and 3.15 Å and 4 Hf at 2.94 to 3.12 Å [icosahedron]", "V6": "6 V at 2.57 to 2.64 Å, 5 Hf at 2.98 to 3.08 Å and 1 Ti at 2.99 Å [icosahedron]"}, "energy_above_that_mixture_meV_per_atom": 56}, "structure": {"cell": {"a": 8.932, "b": 5.234, "c": 8.841, "beta": 109.11}, "sites": [["Hf", "2a", 0, 0, 0], ["Hf", "2a", 0.1116, 0, 0.3783], ["Hf", "2a", 0.4862, 0, 0.5104], ["Ti", "2a", 0.6219, 0, 0.8808], ["V", "2a", 0.0488, 0, 0.6833], ["V", "2a", 0.326, 0, 0.9381], ["V", "2a", 0.5545, 0, 0.1788], ["V", "2a", 0.7957, 0, 0.4434], ["V", "4b", 0.2939, 0.2635, 0.7026], ["V", "4b", 0.3044, 0.2476, 0.189]], "relaxed_in": "r²SCAN", "before_relaxation": {"source": "a calculated one from the Materials Project", "space_group": "R3m", "cell": {"a": 5.131, "c": 25.31}, "sites": [["Hf", "3a", 0, 0, 0], ["Hf", "3a", 0, 0, 0.1261], ["Hf", "3a", 0, 0, 0.503], ["Ti", "3a", 0, 0, 0.6268], ["V", "3a", 0, 0, 0.3133], ["V", "3a", 0, 0, 0.8149], ["V", "9b", 0.1657, 0.8343, 0.8989], ["V", "9b", 0.1672, 0.8328, 0.3955]]}}, "notes_on_the_results": {"notes": ["The crystal's relaxation began in space group R3m with 12 atoms in the primitive cell, and didn't keep that symmetry.", "Another structure of this formula, one from the Materials Project in space group R3m, lies 4 meV per atom above the crystal, which counts as a tie, and has nearly the same volume.", "The magnetic order is undecided, since the lowest states are too close to rank with confidence."]}, "run_times": {"relaxation_and_ground_state": ["The learned potential PET-OMat, first guess at the structure, which DFT may not use (12 atoms): 9 s on 4 vCPUs (Intel Xeon).", "r²SCAN single point (12 atoms, 49 k-points, spin-polarised): 2.2 min on 4 vCPUs (AMD EPYC).", "r²SCAN relaxation, 3 runs (12 atoms, spin-polarised): from 3.0 min (242 k-points, 12 steps) to 3.9 min (196 k-points, 10 steps) on 4 vCPUs, summing to 10 min.", "r²SCAN single point, 72 runs: from 12 s (12 atoms, 196 k-points, light settings) to 24 min (12 atoms, 196 k-points, spin-polarised, light settings) on 4 vCPUs, summing to 3.1 h.", "r²SCAN single point (12 atoms, 500 k-points, spin-polarised): 6 s on one H100 GPU.", "r²SCAN single point (12 atoms, 500 k-points, spin-polarised): 39 s on 16 vCPUs (AMD EPYC).", "r²SCAN single point with band energies (12 atoms, 500 k-points, bands at 356 k-points, spin-polarised): 8 s on one H100 GPU.", "r²SCAN single point with density of states (12 atoms, 108 k-points, 864-point k-mesh for the density of states, spin-polarised): 2.2 min on 4 vCPUs (Intel Xeon 6975P-C).", "r²SCAN+SOC single point with density of states (12 atoms, 108 k-points, 864-point k-mesh for the density of states): 2.6 min on 16 vCPUs (AMD EPYC).", "Together these used 14 vCPU-hours and 14 s of an H100."]}}